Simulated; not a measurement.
{"molecule": "MoO2Cl(OiPr)", "what": "How chloro(isopropoxo)dioxomolybdenum ionises, takes up an electron and breaks into ions, in the gas", "formula": "C3H7ClMoO3", "ligands": {"OiPr": "isopropoxo"}, "about": "Each species is calculated as one molecule in vacuum, in its lowest form found. Molecules are chosen to fill series, and some have never been made.", "series": ["The ions of MoO2ClX, in the gas", "Ions by the loss of O from MoO2ClX, in the gas", "Ions by the loss of Cl from MoO2ClX, in the gas", "Ions by the loss of X from MoO2ClX, in the gas"], "method": {"program": "PySCF 2.15.1, with density fitting. Our own code converges most of its orbitals, by direct minimisation, moves the atoms, and does some of its sums in a faster order.", "structures": "Relaxed in ωB97X-D3(BJ) and def2-TZVP (def2-SVP on C and H past 12 atoms), with core potentials beyond Kr, and with diffuse s and p functions for an anion. Differences of its forces gave the harmonic vibrations. Hirshfeld's charges and spins rest on spherical, spin-restricted Hartree–Fock atoms in their ground configurations, with fractional fillings.", "search": "A neutral's shapes, conformers and spins were searched with the learned potential OrbMol-v2, and then with DFT. Each ion was relaxed in its likely spins, first in def2-SVP, from the neutral's structure, from forms that the potential proposed and, with up to 8 atoms, from stretched and bent ones. It's the lowest form that any start reached, even if its bonds changed. Other isomers weren't searched for, and may lie lower.", "energies": "Differences of single points on those structures, with all electrons and scalar relativity (X2C), in x2c-TZVPPall with diffuse s, p and d functions (on H, x2c-TZVPall with a diffuse s). Each electronic state is the lowest found in ωB97X-D3(BJ), and the other methods start from it. Open shells are unrestricted, and so is a singlet where that was found to lower it. The main method is ωB97M-V, whose VV10 term is added after convergence, and B2GP-PLYP is a double hybrid. Each species has the spin that is lowest in ωB97M-V, unless all three other functionals put another lower. PBE0, and r²SCAN more so, tend to spread a hole or an extra electron too widely, which makes such ions too stable. An anion counts only if it holds its electron, in ωB97M-V and at its own structure, since the energy of one that doesn't depends on the basis.", "shared_terms": "Every method's value includes the same spin–orbit shift, from two-component X2C with Boettger's screening, in a split-valence basis, with 30% exact and 70% non-collinear Slater exchange, whose spin part is scaled where a transition metal's spin would otherwise change. In tests that scaling itself lowered a state by up to 0.14 eV (2% of an ionisation energy), and which states had it isn't recorded. The shift can also miss much of a degenerate level's lowering, which matters most in small radicals of heavy metals. Adiabatic values and thresholds are for 0 K, with the same unscaled zero-point energies. Vertical ones have none. An affinity is positive where the anion lies below the neutral.", "neutrals_whose_search_was_refined_in_PBE0-D3(BJ)_in_dft": ["MoO2(OiPr)", "MoO2Cl", "OiPr"]}, "checks_against_measurements": ["On 24 measured vertical ionisation energies of transition metals' compounds (d⁰ and d¹⁰ halides and oxides, metallocenes and two carbonyls), ωB97M-V is off by a mean of 0.22 eV (2.3%), which passes the limit of 5% that was set beforehand, as do its trends. It had no case like this one, so this counts as unchecked.", "On 23 measured adiabatic ionisation energies of transition metals' compounds (small oxides, carbonyls, Cp compounds and three monofluorides), ωB97M-V is off by a mean of 0.22 eV (2.9%), which passes the limit of 5% that was set beforehand, as do its trends. It had no case like this one, so this counts as unchecked.", "On 36 measured adiabatic electron affinities of transition metals' compounds (mostly oxides and carbonyls, with only two halides), ωB97M-V is off by a mean of 0.20 eV (9.8%), which passes the limit of 12% that was set beforehand, as do its trends. It had no case like this one, so this counts as unchecked.", "On 14 measured vertical detachment energies (two thirds of them of metal halides' closed-shell anions), ωB97M-V is off by a mean of 0.13 eV (2.7%), but that is too few to judge. It gave no value for 1 more. Its mean signed error is -2.0%, and its largest is 0.22 eV. Its differences between related molecules are 17% off, and 5 of the 5 that are clearly not zero have the right sign. The other methods' mean errors are PBE0-D3(BJ) 11.1% on 14, r²SCAN-D4 15.0% on 14, B2GP-PLYP-D3(BJ) 5.4% on 14, CCSD(T) 1.2% on 14.", "On 16 measured thresholds of dissociative ionisation (of halomethanes, three hydrides and three carbonyls), ωB97M-V is off by a mean of 0.25 eV (2.1%), which passes the limit of 3% that was set beforehand, as do its trends. It had no case like this one, so this counts as unchecked.", "Vertical affinities and the other thresholds have no check of their own."], "check_of_the_search": "120 of these molecules, of up to 25 atoms, were drawn at random and calculated again from other starts, with twice the search. Of 63 main-group ones, 59 kept their ionisation energies and adiabatic affinity within 0.05 eV (about 0.5% of an ionisation energy), and in 1 a value changed by over 0.2 eV or only one search found the ion. Of 57 with a transition metal, 54 kept their ionisation energies and adiabatic affinity within 0.05 eV (about 0.5% of an ionisation energy), and in none a value changed by over 0.2 eV or only one search found the ion.", "check_in_a_second_code": "Psi4 1.11 repeated ωB97M-V's single points for 56 small molecules drawn at random, from its own first guess and with no search for the electronic state. Of 99 adiabatic ionisation energies and affinities, 88 agree within 0.02 eV (about 0.2% of an ionisation energy, or 1% of an affinity), and 9 differ by over 0.1 eV. In 8 of those Psi4's total energies are the higher, as they would be if it stopped in a higher state. The median difference is 0.3 meV. ", "doubts": ["Some of these results are doubtful; see the notes after them."], "ionisation": {"vertical_ionisation_energy": {"eV": {"ωB97M-V": 11.11, "PBE0-D3(BJ)": 10.8, "r²SCAN-D4": 10.53, "B2GP-PLYP-D3(BJ)": 11.36}, "agreement": "They agree on its sign, and span 0.83 eV (7% of ωB97M-V's).", "of_which_eV": {"spin–orbit": 0.0}}, "adiabatic_ionisation_energy": {"eV": {"ωB97M-V": 10.23, "PBE0-D3(BJ)": 10.1, "r²SCAN-D4": 9.97, "B2GP-PLYP-D3(BJ)": 10.19}, "agreement": "They agree on its sign, and span 0.26 eV (3% of ωB97M-V's).", "of_which_eV": {"zero-point": -0.09, "spin–orbit": 0.0}}, "the_ion's_relaxation_from_the_neutral's_structure_in_ωB97M-V_eV": -0.78, "the_orbital_that_is_emptied_in_ωB97M-V": {"percent_on": {"O 2p": 68, "C 2p": 20, "Cl 3p": 5}, "rms_radius_Å": 1.9, "without_that_electron_it_is_a": "doublet"}}, "attachment": {"vertical_electron_affinity": {"eV": {"ωB97M-V": 1.06, "PBE0-D3(BJ)": 0.91, "r²SCAN-D4": 0.67, "B2GP-PLYP-D3(BJ)": 0.55}, "agreement": "They agree on its sign, and span 0.51 eV (48% of ωB97M-V's).", "of_which_eV": {"spin–orbit": 0.0}}, "adiabatic_electron_affinity": {"eV": {"ωB97M-V": 2.03, "PBE0-D3(BJ)": 1.84, "r²SCAN-D4": 1.67, "B2GP-PLYP-D3(BJ)": 1.61}, "agreement": "They agree on its sign, and span 0.42 eV (21% of ωB97M-V's).", "of_which_eV": {"zero-point": 0.05, "spin–orbit": 0.0}}, "anion's_vertical_detachment_energy": {"eV": {"ωB97M-V": 2.76, "PBE0-D3(BJ)": 2.56, "r²SCAN-D4": 2.25, "B2GP-PLYP-D3(BJ)": 2.15}, "agreement": "They agree on its sign, and span 0.61 eV (22% of ωB97M-V's).", "of_which_eV": {"spin–orbit": 0.0}}, "the_ion's_relaxation_from_the_neutral's_structure_in_ωB97M-V_eV": -0.92, "the_extra_electron's_orbital_in_the_relaxed_anion_in_ωB97M-V": {"percent_on": {"Mo 4d": 61, "O 2p": 22, "Cl 3p": 8, "beyond the free atoms' filled and partly filled shells": 5}, "rms_radius_Å": 1.6, "without_that_electron_it_is_a": "singlet"}}, "breaking": {"a_threshold_is": "The least energy that an electron has to bring, for two parts at rest in their lowest forms. An ion can appear later than that, since no barrier or rate of breaking is calculated, and attachment happens only at the molecule's resonances, which aren't calculated either. A negative threshold means that the step gives out energy. To break a bond into neutrals or an ion pair, an electron usually has to excite the molecule first, which can take several eV more than the energy given. Only the breaks that are listed were calculated, and another, such as one within a ligand or the loss of H2 or HX, may need less.", "breaks": [{"parts": [{"species": "MoOCl(OiPr)", "name": "chloro(isopropoxo)oxomolybdenum", "spins": {"MoOCl(OiPr)": "triplet", "MoOCl(OiPr)⁺": "doublet", "MoOCl(OiPr)⁻": "doublet"}, "in_ωB97M-V_eV": {"adiabatic ionisation energy": 8.09, "adiabatic electron affinity": 1.59}}, {"species": "O", "name": "oxygen atom", "spins": {"O": "triplet", "O⁺": "quartet", "O⁻": "doublet"}, "in_ωB97M-V_eV": {"adiabatic ionisation energy": 13.79, "adiabatic electron affinity": 1.47}}], "thresholds": [{"bond dissociation energy at 0 K": "MoO2Cl(OiPr) → MoOCl(OiPr) + O", "eV": {"ωB97M-V": 6.05, "PBE0-D3(BJ)": 6.14, "r²SCAN-D4": 6.66, "B2GP-PLYP-D3(BJ)": 6.66}, "agreement": "They agree on its sign, and span 0.61 eV (10% of ωB97M-V's).", "of_which_eV": {"zero-point": -0.13, "spin–orbit": 0.0}}, {"dissociative ionisation": "e⁻ + MoO2Cl(OiPr) → MoOCl(OiPr)⁺ + O + 2 e⁻", "eV": {"ωB97M-V": 14.14, "PBE0-D3(BJ)": 14.09, "r²SCAN-D4": 14.37, "B2GP-PLYP-D3(BJ)": 14.38}, "agreement": "They agree on its sign, and span 0.29 eV (2% of ωB97M-V's).", "of_which_eV": {"zero-point": -0.11, "spin–orbit": 0.0}, "dissociation_energy_of_MoO2Cl(OiPr)⁺_into_these_in_ωB97M-V_eV": 3.91}, {"dissociative ionisation": "e⁻ + MoO2Cl(OiPr) → MoOCl(OiPr) + O⁺ + 2 e⁻", "eV": {"ωB97M-V": 19.84, "PBE0-D3(BJ)": 19.97, "r²SCAN-D4": 20.35, "B2GP-PLYP-D3(BJ)": 20.31}, "agreement": "They agree on its sign, and span 0.51 eV (3% of ωB97M-V's).", "of_which_eV": {"zero-point": -0.13, "spin–orbit": 0.0}, "dissociation_energy_of_MoO2Cl(OiPr)⁺_into_these_in_ωB97M-V_eV": 9.61}, {"dissociative attachment": "e⁻ + MoO2Cl(OiPr) → MoOCl(OiPr)⁻ + O", "eV": {"ωB97M-V": 4.46, "PBE0-D3(BJ)": 4.76, "r²SCAN-D4": 5.32, "B2GP-PLYP-D3(BJ)": 5.2}, "agreement": "They agree on its sign, and span 0.86 eV (19% of ωB97M-V's).", "of_which_eV": {"zero-point": -0.16, "spin–orbit": -0.01}, "dissociation_energy_of_MoO2Cl(OiPr)⁻_into_these_in_ωB97M-V_eV": 6.49}, {"dissociative attachment": "e⁻ + MoO2Cl(OiPr) → MoOCl(OiPr) + O⁻", "eV": {"ωB97M-V": 4.59, "PBE0-D3(BJ)": 4.77, "r²SCAN-D4": 5.17, "B2GP-PLYP-D3(BJ)": 5.28}, "agreement": "They agree on its sign, and span 0.69 eV (15% of ωB97M-V's).", "of_which_eV": {"zero-point": -0.13, "spin–orbit": 0.0}, "dissociation_energy_of_MoO2Cl(OiPr)⁻_into_these_in_ωB97M-V_eV": 6.61}, {"ion pair": "e⁻ + MoO2Cl(OiPr) → MoOCl(OiPr)⁺ + O⁻ + e⁻", "eV": {"ωB97M-V": 12.67, "PBE0-D3(BJ)": 12.73, "r²SCAN-D4": 12.88, "B2GP-PLYP-D3(BJ)": 13.01}, "agreement": "They agree on its sign, and span 0.34 eV (3% of ωB97M-V's).", "of_which_eV": {"zero-point": -0.11, "spin–orbit": 0.0}}]}, {"parts": [{"species": "MoO2(OiPr)", "name": "isopropoxodioxomolybdenum", "spins": {"MoO2(OiPr)": "doublet", "MoO2(OiPr)⁺": "singlet", "MoO2(OiPr)⁻": "singlet"}, "in_ωB97M-V_eV": {"adiabatic ionisation energy": 8.51, "adiabatic electron affinity": 1.9}}, {"species": "Cl", "name": "chlorine atom", "spins": {"Cl": "doublet", "Cl⁺": "triplet", "Cl⁻": "singlet"}, "in_ωB97M-V_eV": {"adiabatic ionisation energy": 12.99, "adiabatic electron affinity": 3.59}}], "thresholds": [{"bond dissociation energy at 0 K": "MoO2Cl(OiPr) → MoO2(OiPr) + Cl", "eV": {"ωB97M-V": 4.22, "PBE0-D3(BJ)": 4.3, "r²SCAN-D4": 4.47, "B2GP-PLYP-D3(BJ)": 4.46}, "agreement": "They agree on its sign, and span 0.25 eV (6% of ωB97M-V's).", "of_which_eV": {"zero-point": -0.07, "spin–orbit": -0.04}}, {"dissociative ionisation": "e⁻ + MoO2Cl(OiPr) → MoO2(OiPr)⁺ + Cl + 2 e⁻", "eV": {"ωB97M-V": 12.73, "PBE0-D3(BJ)": 12.69, "r²SCAN-D4": 12.71, "B2GP-PLYP-D3(BJ)": 12.55}, "agreement": "They agree on its sign, and span 0.18 eV (1% of ωB97M-V's).", "of_which_eV": {"zero-point": -0.05, "spin–orbit": -0.04}, "dissociation_energy_of_MoO2Cl(OiPr)⁺_into_these_in_ωB97M-V_eV": 2.5}, {"dissociative ionisation": "e⁻ + MoO2Cl(OiPr) → MoO2(OiPr) + Cl⁺ + 2 e⁻", "eV": {"ωB97M-V": 17.21, "PBE0-D3(BJ)": 17.28, "r²SCAN-D4": 17.49, "B2GP-PLYP-D3(BJ)": 17.34}, "agreement": "They agree on its sign, and span 0.28 eV (2% of ωB97M-V's).", "of_which_eV": {"zero-point": -0.07, "spin–orbit": -0.01}, "dissociation_energy_of_MoO2Cl(OiPr)⁺_into_these_in_ωB97M-V_eV": 6.98}, {"dissociative attachment": "e⁻ + MoO2Cl(OiPr) → MoO2(OiPr)⁻ + Cl", "eV": {"ωB97M-V": 2.33, "PBE0-D3(BJ)": 2.65, "r²SCAN-D4": 2.91, "B2GP-PLYP-D3(BJ)": 2.78}, "agreement": "They agree on its sign, and span 0.58 eV (25% of ωB97M-V's).", "of_which_eV": {"zero-point": -0.1, "spin–orbit": -0.05}, "dissociation_energy_of_MoO2Cl(OiPr)⁻_into_these_in_ωB97M-V_eV": 4.35}, {"dissociative attachment": "e⁻ + MoO2Cl(OiPr) → MoO2(OiPr) + Cl⁻", "eV": {"ωB97M-V": 0.64, "PBE0-D3(BJ)": 0.78, "r²SCAN-D4": 0.89, "B2GP-PLYP-D3(BJ)": 0.95}, "agreement": "They agree on its sign, and span 0.31 eV (48% of ωB97M-V's).", "of_which_eV": {"zero-point": -0.07, "spin–orbit": 0.0}, "dissociation_energy_of_MoO2Cl(OiPr)⁻_into_these_in_ωB97M-V_eV": 2.67}, {"ion pair": "e⁻ + MoO2Cl(OiPr) → MoO2(OiPr)⁺ + Cl⁻ + e⁻", "eV": {"ωB97M-V": 9.14, "PBE0-D3(BJ)": 9.17, "r²SCAN-D4": 9.14, "B2GP-PLYP-D3(BJ)": 9.04}, "agreement": "They agree on its sign, and span 0.13 eV (1% of ωB97M-V's).", "of_which_eV": {"zero-point": -0.05, "spin–orbit": 0.0}}]}, {"parts": [{"species": "MoO2Cl", "name": "chlorodioxomolybdenum", "spins": {"MoO2Cl": "doublet", "MoO2Cl⁺": "singlet", "MoO2Cl⁻": "triplet"}, "in_ωB97M-V_eV": {"adiabatic ionisation energy": 9.43, "adiabatic electron affinity": 2.57}}, {"species": "OiPr", "name": "isopropoxyl radical", "spins": {"OiPr": "doublet", "OiPr⁺": "singlet", "OiPr⁻": "singlet"}, "in_ωB97M-V_eV": {"adiabatic ionisation energy, to OiPr⁺ (rearranged)": 5.56, "adiabatic electron affinity": 1.72}, "notes": ["OiPr⁺ has 1 stretched or broken C–H bond (1.89 Å) and 1 new O–H contact at a bonding distance (0.98 Å).", "In the search's def2-SVP, the lowest form with the neutral's bonds is a triplet 4.2 eV higher, which may not be a minimum."]}], "thresholds": [{"bond dissociation energy at 0 K": "MoO2Cl(OiPr) → MoO2Cl + OiPr", "eV": {"ωB97M-V": 4.2, "PBE0-D3(BJ)": 4.21, "r²SCAN-D4": 4.32, "B2GP-PLYP-D3(BJ)": 4.53}, "agreement": "They agree on its sign, and span 0.33 eV (8% of ωB97M-V's).", "of_which_eV": {"zero-point": -0.14, "spin–orbit": 0.0}}, {"dissociative ionisation": "e⁻ + MoO2Cl(OiPr) → MoO2Cl⁺ + OiPr + 2 e⁻", "eV": {"ωB97M-V": 13.63, "PBE0-D3(BJ)": 13.56, "r²SCAN-D4": 13.55, "B2GP-PLYP-D3(BJ)": 13.6}, "agreement": "They agree on its sign, and span 0.08 eV (1% of ωB97M-V's).", "of_which_eV": {"zero-point": -0.11, "spin–orbit": 0.0}, "dissociation_energy_of_MoO2Cl(OiPr)⁺_into_these_in_ωB97M-V_eV": 3.4}, {"dissociative ionisation": "e⁻ + MoO2Cl(OiPr) → MoO2Cl + OiPr⁺ (rearranged) + 2 e⁻", "eV": {"ωB97M-V": 9.76, "PBE0-D3(BJ)": 9.86, "r²SCAN-D4": 10.01, "B2GP-PLYP-D3(BJ)": 10.13}, "agreement": "They agree on its sign, and span 0.37 eV (4% of ωB97M-V's).", "of_which_eV": {"zero-point": -0.09, "spin–orbit": 0.0}, "dissociation_energy_of_MoO2Cl(OiPr)⁺_into_these_in_ωB97M-V_eV": -0.47}, {"dissociative attachment": "e⁻ + MoO2Cl(OiPr) → MoO2Cl⁻ + OiPr", "eV": {"ωB97M-V": 1.63, "PBE0-D3(BJ)": 1.74, "r²SCAN-D4": 2.0, "B2GP-PLYP-D3(BJ)": 2.25}, "agreement": "They agree on its sign, and span 0.62 eV (38% of ωB97M-V's).", "of_which_eV": {"zero-point": -0.16, "spin–orbit": 0.0}, "dissociation_energy_of_MoO2Cl(OiPr)⁻_into_these_in_ωB97M-V_eV": 3.66}, {"dissociative attachment": "e⁻ + MoO2Cl(OiPr) → MoO2Cl + OiPr⁻", "eV": {"ωB97M-V": 2.47, "PBE0-D3(BJ)": 2.59, "r²SCAN-D4": 2.65, "B2GP-PLYP-D3(BJ)": 2.76}, "agreement": "They agree on its sign, and span 0.29 eV (12% of ωB97M-V's).", "of_which_eV": {"zero-point": -0.19, "spin–orbit": 0.0}, "dissociation_energy_of_MoO2Cl(OiPr)⁻_into_these_in_ωB97M-V_eV": 4.5}, {"ion pair": "e⁻ + MoO2Cl(OiPr) → MoO2Cl⁻ + OiPr⁺ (rearranged) + e⁻", "eV": {"ωB97M-V": 7.19, "PBE0-D3(BJ)": 7.39, "r²SCAN-D4": 7.68, "B2GP-PLYP-D3(BJ)": 7.85}, "agreement": "They agree on its sign, and span 0.66 eV (9% of ωB97M-V's).", "of_which_eV": {"zero-point": -0.11, "spin–orbit": 0.0}}]}], "notes": ["In ωB97M-V the lowest dissociative ionisation here is e⁻ + MoO2Cl(OiPr) → MoO2Cl + OiPr⁺ (rearranged) + 2 e⁻, at 9.76 eV. It's the lowest in the other methods too.", "Of the thresholds given, the lowest whose ion keeps its own bonds is e⁻ + MoO2Cl(OiPr) → MoO2(OiPr)⁺ + Cl + 2 e⁻, at 12.73 eV.", "In ωB97M-V the form found of MoO2Cl(OiPr)⁺ lies 0.47 eV above MoO2Cl and OiPr⁺ (rearranged), so it's at best metastable, and a loose complex of those would be lower.", "In ωB97M-V the lowest dissociative attachment here is e⁻ + MoO2Cl(OiPr) → MoO2(OiPr) + Cl⁻, at 0.64 eV. It's the lowest in the other methods too."]}, "structures": [{"species": "MoO2Cl(OiPr)", "spin": "singlet", "starts_relaxed": {"by the learned potential": 32, "by DFT": 3}, "in_ωB97X-D3(BJ)": {"parts": [{"part": "Mo", "count": 1, "Hirshfeld_charge_e": 0.93}, {"part": "O", "count": 2, "distances_Å": {"Mo–O": 1.666}, "Hirshfeld_charge_e": -0.34}, {"part": "Cl", "count": 1, "distances_Å": {"Mo–Cl": 2.265}, "Hirshfeld_charge_e": -0.19}, {"part": "OiPr", "count": 1, "distances_Å": {"Mo–O": 1.836}, "Hirshfeld_charge_e": -0.06}], "angles_degrees": {"Cl–Mo–O": [109, 110], "O–Mo–O": [108, 109, 110]}, "zero_point_energy_eV": 2.926, "atoms_Å": "Mo 0.000 0.000 0.000; O 0.256 -0.745 1.468; O -0.325 -1.178 -1.137; Cl -1.768 1.409 0.133; C 1.147 1.564 -2.787; C 2.166 1.139 -1.739; C 2.926 -0.125 -2.108; O 1.508 0.936 -0.468; H 0.586 2.449 -2.448; H 0.436 0.747 -2.994; H 1.654 1.818 -3.730; H 2.875 1.962 -1.552; H 3.497 0.035 -3.036; H 2.228 -0.961 -2.273; H 3.629 -0.401 -1.309"}}, {"species": "MoO2Cl(OiPr)⁺", "spin": "doublet", "⟨S²⟩_in_ωB97M-V": 0.76, "starts_relaxed": {"by the learned potential": 30, "by DFT": 3}, "in_ωB97X-D3(BJ)": {"parts": [{"part": "Mo", "count": 1, "Hirshfeld_charge_e": 1.01, "Hirshfeld_spin": -0.02}, {"part": "O", "count": 2, "distances_Å": {"Mo–O": 1.649}, "Hirshfeld_charge_e": -0.25, "Hirshfeld_spin": 0.03}, {"part": "Cl", "count": 1, "distances_Å": {"Mo–Cl": 2.211}, "Hirshfeld_charge_e": -0.06, "Hirshfeld_spin": 0.0}, {"part": "OiPr", "count": 1, "distances_Å": {"Mo–O": 1.997}, "Hirshfeld_charge_e": 0.55, "Hirshfeld_spin": 0.96}], "angles_degrees": {"Cl–Mo–O": [112, 113], "O–Mo–O": [105, 107, 108]}, "zero_point_energy_eV": 2.832, "atoms_Å": "Mo 0.000 0.000 0.000; O 0.909 -0.580 1.248; O -0.019 -1.177 -1.161; Cl -2.041 0.548 0.648; C 1.785 1.518 -3.052; C 2.196 1.575 -1.417; C 3.183 0.488 -1.080; O 0.999 1.522 -0.821; H 1.076 2.328 -3.257; H 1.364 0.518 -3.218; H 2.759 1.666 -3.539; H 2.570 2.620 -1.390; H 4.119 0.636 -1.635; H 2.785 -0.512 -1.318; H 3.405 0.530 0.000"}}, {"species": "MoO2Cl(OiPr)⁻", "spin": "doublet", "⟨S²⟩_in_ωB97M-V": 0.75, "starts_relaxed": {"by the learned potential": 30, "by DFT": 3}, "in_ωB97X-D3(BJ)": {"parts": [{"part": "Mo", "count": 1, "Hirshfeld_charge_e": 0.71, "Hirshfeld_spin": 0.78}, {"part": "O", "count": 2, "distances_Å": {"Mo–O": 1.709}, "Hirshfeld_charge_e": -0.48, "Hirshfeld_spin": 0.03}, {"part": "Cl", "count": 1, "distances_Å": {"Mo–Cl": 2.378}, "Hirshfeld_charge_e": -0.39, "Hirshfeld_spin": 0.07}, {"part": "OiPr", "count": 1, "distances_Å": {"Mo–O": 1.946}, "Hirshfeld_charge_e": -0.36, "Hirshfeld_spin": 0.09}], "angles_degrees": {"Cl–Mo–O": [92, 113], "O–Mo–O": [109, 111, 116]}, "zero_point_energy_eV": 2.873, "atoms_Å": "Mo 0.000 0.000 0.000; O 0.908 -1.185 0.831; O -0.912 -0.543 -1.343; Cl -1.237 1.411 1.461; C 1.297 1.632 -2.952; C 2.044 1.421 -1.634; C 2.862 0.127 -1.650; O 1.144 1.475 -0.549; H 0.753 2.590 -2.928; H 0.559 0.825 -3.095; H 1.991 1.640 -3.811; H 2.752 2.264 -1.496; H 3.648 0.172 -2.423; H 2.217 -0.742 -1.863; H 3.332 -0.040 -0.669"}}], "notes_on_the_results": {"doubts": ["ωB97M-V lies 0.32 eV outside the other functionals' range for e⁻ + MoO2Cl(OiPr) → MoO2(OiPr)⁻ + Cl, so the main value is unsure. In smaller compounds of transition metals where it did so, CCSD(T) usually lay towards the others.", "The singlet of MoO2Cl⁻ lies too close to its triplet to be sure of its spin.", "In the reference determinant of B2GP-PLYP-D3(BJ), MoO2Cl(OiPr)⁺ at the neutral's structure is a mixture of spins (⟨S²⟩ is 0.94, against 0.75 for a pure doublet), which makes B2GP-PLYP-D3(BJ) less sure."]}, "run_times": ["search over shapes, conformers and spins, with the learned potential OrbMol-v2, 2 runs (14 to 15 atoms): 50 to 123 s each on 4 vCPUs (AMD EPYC).", "ωB97X-D3(BJ) relaxations of a neutral species, with its vibrations, and its single points in four functionals and with spin–orbit coupling, and its ions at that structure, its Hartree–Fock orbitals and its dipole in small fields, in PySCF, 3 runs (14 to 15 atoms): 1,164 to 1,779 s each on 8 vCPUs (AMD EPYC, Intel Xeon).", "search over the ions' shapes, conformers and spins, with the learned potential OrbMol-v2, 5 runs (4 to 15 atoms): 28 to 108 s each on 4 vCPUs (AMD EPYC, Intel Xeon).", "ωB97X-D3(BJ) relaxations of a cation, with its vibrations, and its single points in four functionals and with spin–orbit coupling, in PySCF, 3 runs (14 to 15 atoms): 754 to 1,742 s each on 8 vCPUs (AMD EPYC, Intel Xeon).", "ωB97X-D3(BJ) relaxations of an anion, with its vibrations, and its single points in four functionals and with spin–orbit coupling, in PySCF, 3 runs (14 to 15 atoms): 1,247 to 2,175 s each on 8 vCPUs (AMD EPYC).", "ωB97X-D3(BJ) relaxations of a neutral species, with its vibrations, and its single points in four functionals and with spin–orbit coupling, and its ions at that structure, its Hartree–Fock orbitals and its dipole in small fields, in PySCF, 4 runs (1 to 11 atoms): 20 to 1,037 s each on 4 vCPUs (AMD EPYC).", "ωB97X-D3(BJ) relaxations of a cation, with its vibrations, and its single points in four functionals and with spin–orbit coupling, in PySCF, 4 runs (1 to 11 atoms): 7 to 338 s each on 4 vCPUs (AMD EPYC).", "ωB97X-D3(BJ) relaxations of an anion, with its vibrations, and its single points in four functionals and with spin–orbit coupling, in PySCF, 4 runs (1 to 11 atoms): 10 to 722 s each on 4 vCPUs (AMD EPYC)."]}